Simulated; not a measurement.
{"material": "Two layers of H-MoTe₂, parallel, under a vertical pressure of 8 GPa", "series": ["Two layers of H-MoTe₂, parallel: the vertical pressure changes"], "method": "Plane-wave PAW DFT in VASP, with static nuclei and a dipole correction, for a free-standing stack. It's relaxed in r²SCAN+rVV10 at 380 eV and 12×12 k-points, and again in each of rev-vdW-DF2, optB86b-vdW and LDA, on that method's own lattice. The lattice is the lone layer's. HSE06-D3(BJ) gives single points on the r²SCAN+rVV10 structures, at 350 eV and 9×9 k-points. Levels are generalised Kohn–Sham ones, on the mesh and the lines of symmetry, or for HSE06 on its mesh and at the main method's edges and valleys. Spin–orbit coupling is left out unless it's named, and starts with spin were tried in r²SCAN+rVV10. Each layer's type of structure is assumed, and it may never have been made in that form. The whole upper layer is shifted along the cell's long diagonal, and at each shift only its mean place in the plane is held. Each stacking keeps its symmetry, which in the hollows is threefold. Barriers and stresses are read from a Fourier series through those energies and slopes. The pressure is a constant force on the outermost atoms, whose work the energies include. Real bilayers switch by moving their walls, so the barrier gives no coercive field. The FFT grids are set by hand, so that compared runs share them, and VASP warns wherever one is under its accurate size.", "definitions": "In the eclipsed stacking the facing anions lie over each other, and the hollow ones are a third and two thirds of the cell's long diagonal from it. A stacking's letters are its planes' sites from the bottom, with capitals for the anions and a space between layers. Two layers are parallel if the sites run the same way from the first plane of each to its second. The binding energy is against the layers alone on the same lattice, per area of one interface, and a spacing is between the facing planes of atoms. The potential's step is the electrostatic potential in the vacuum above less that below, and so is positive where the dipole points up. An electron's vacuum level is that much higher below than above. The polarisation is the dipole per area, which is ε₀ times the step. The moved electrons are those that cross the middle of a gap as the layers are put together.", "known_errors": ["Against measurements, r²SCAN+rVV10's mean absolute error, as a share of their mean, is 16% for the steps of BN's and four dichalcogenides' parallel stacks of 2 to 6 layers (chiefly Wang et al., arXiv:2108.07659, and Cao et al., arXiv:2407.20303; 14 values, mostly too low; 18% in changes between like cases, with 13 of 16 the right way; mark met); 2.8% for a BN bilayer's steps up to 1.7 GPa (arXiv:2609.30491; 5 values, mostly too high; 13% in changes between like cases, with 10 of 10 the right way; mark met); 6% for the splittings at K between the layers of WSe₂ (2 values; 36% in changes between like cases, with 1 of 1 the right way; mark met); 7% for bilayers' shear modes (10 values, mostly too low; 29% in changes between like cases, with 4 of 4 the right way; mark met); 6% for their breathing modes (7 values, mostly too low; 48% in changes between like cases, with 5 of 5 the right way; mark met); 51% for a shear wall's width in WS₂ (Weston et al., arXiv:1911.12664, who don't define it; 1 value, too high; mark missed); 0.3% for hexagonal layers' lattice constants, against their bulk crystals' (11 values, mostly too high; 2.2% in changes between like cases, with 53 of 53 the right way; mark met); 1.6% for the distances between layers' middles, against their bulk crystals' (13 values, mostly too high; 3.4% in changes between like cases, with 67 of 67 the right way; mark met). The marks are our own, and were set beforehand.", "Barriers and binding energies weren't checked against measurements. In an early sample of these bilayers, the bridge's energy differs from the RPA's by 6% (40 cases, and 30% at worst) in r²SCAN+rVV10, and by 77% (40 cases, mostly above, and 124% at worst) in HSE06-D3(BJ). Neither the RPA nor HSE06-D3(BJ) has its own spacings, on which that energy depends steeply.", "The LDA has no long-range dispersion. Its binding energies in an early sample of bilayers differ from r²SCAN+rVV10's by 34% (144 cases, mostly below, and 50% at worst).", "In an early sample, Quantum ESPRESSO differs from VASP by 7% (47 cases, mostly below, and at worst −9.9 against +1.9 mV) in the step, and 11% (56 cases, mostly below, and 18% at worst) in the bridge's energy. Each such percentage is the sum of the differences' sizes over the sum of the values'. A later case can differ by more than the sample's worst.", "A Janus layer's own step differs between the codes through Quantum ESPRESSO's potentials, which were made for PBE. In one MoSSe layer its step is 11% under VASP's with PseudoDojo's and 5% over with SG15's, while harder potentials move VASP's by under 2%.", "Band edges and gaps weren't checked against measurements. These methods' gaps, HSE06's included, are usually under a free layer's quasiparticle gap."], "layers_from_the_bottom": [{"layer": "H-MoTe₂", "structure": "trigonal prismatic (H)", "r²SCAN+rVV10": {"own_lattice_constant_A": 3.536, "strain_percent": 0.0, "size_of_its_own_step_V": 0.0}}], "symmetry": "The two hollow stackings are each other's mirror images, with the same energy and opposite dipoles. So only the first is listed, and the bridge and the eclipsed stacking have no vertical dipole.", "lattice_constant_A": {"r²SCAN+rVV10": 3.536, "rev-vdW-DF2": 3.523, "optB86b-vdW": 3.518, "LDA": 3.465}, "stackings": {"first hollow": {"sites": "AbA BcB", "spacing_A": {"r²SCAN+rVV10": 2.917, "rev-vdW-DF2": 2.854, "optB86b-vdW": 2.856, "LDA": 2.802}, "potential's_step_mV": {"r²SCAN+rVV10": -134.0, "rev-vdW-DF2": -128.6, "optB86b-vdW": -127.9, "LDA": -138.0, "HSE06-D3(BJ)": -140.5}, "upward_force_left_on_the_upper_layer_eV_per_A_per_cell": {"HSE06-D3(BJ)": -0.358}, "electrons_moved_up_1e12_per_cm2": {"r²SCAN+rVV10": [5.26]}, "rise_of_the_mean_potential_at_the_atoms_between_the_layers_mV": {"r²SCAN+rVV10": -127.6, "rev-vdW-DF2": -121.6, "rev-vdW-DF2 with spin–orbit coupling": -121.6, "optB86b-vdW": -120.8, "LDA": -128.7, "HSE06": -135.2}, "shear_mode_of_rigid_layers_per_cm": {"r²SCAN+rVV10": 29.9, "rev-vdW-DF2": 31.8, "optB86b-vdW": 31.8, "LDA": 33.8}, "breathing_mode_of_rigid_layers_per_cm": {"r²SCAN+rVV10": 48.6, "rev-vdW-DF2": 51.6, "optB86b-vdW": 51.5, "LDA": 53.3}, "gap_eV": {"r²SCAN+rVV10": 0.274, "LDA": 0.193, "HSE06": 0.554}, "valence_and_conduction_edges_against_the_vacuum_above_eV": {"r²SCAN+rVV10": [-4.416, -4.143], "LDA": [-4.367, -4.174], "HSE06": [-4.514, -3.961]}, "their_places": {"r²SCAN+rVV10": ["Γ, with 47% and 53% on the layers from the bottom", "K, with 100% and 0% on the layers from the bottom"], "rev-vdW-DF2 with spin–orbit coupling": ["Γ, with 47% and 53% on the layers from the bottom", "K, with 99% and 1% on the layers from the bottom"], "HSE06": ["Γ, with 47% and 53% on the layers from the bottom", "K, with 100% and 0% on the layers from the bottom"]}, "splitting_of_the_top_two_filled_levels_at_K_meV": {"r²SCAN+rVV10": 172.0, "rev-vdW-DF2": 172.0, "rev-vdW-DF2 with spin–orbit coupling": 180.0, "optB86b-vdW": 172.0, "LDA": 194.0, "HSE06": 186.0}}, "bridge": {"sites": "midway between the hollows", "energy_over_the_first_hollow_meV_per_cell": {"r²SCAN+rVV10": 85.2, "LDA": 104.22, "HSE06-D3(BJ)": 125.52}, "spacing_A": {"r²SCAN+rVV10": 3.035, "LDA": 2.934}, "upward_force_left_on_the_upper_layer_eV_per_A_per_cell": {"HSE06-D3(BJ)": -0.32}}, "eclipsed": {"sites": "AbA AbA", "energy_over_the_first_hollow_meV_per_cell": {"r²SCAN+rVV10": 443.18, "rev-vdW-DF2": 463.57, "optB86b-vdW": 460.41, "LDA": 478.47, "HSE06-D3(BJ)": 608.69}, "spacing_A": {"r²SCAN+rVV10": 3.588, "rev-vdW-DF2": 3.537, "optB86b-vdW": 3.538, "LDA": 3.518}, "upward_force_left_on_the_upper_layer_eV_per_A_per_cell": {"HSE06-D3(BJ)": -0.225}}}, "sliding_between_the_hollows": {"change_in_the_step_from_the_first_to_the_second_mV": {"r²SCAN+rVV10": 268.0, "rev-vdW-DF2": 257.2, "optB86b-vdW": 255.7, "LDA": 275.9, "HSE06-D3(BJ)": 281.0}, "half_the_change_in_polarisation_pC_per_m": {"r²SCAN+rVV10": 1.187, "rev-vdW-DF2": 1.138, "optB86b-vdW": 1.132, "LDA": 1.222, "HSE06-D3(BJ)": 1.244}, "methods_agree_on_that_change's_sign": "yes", "barrier_from_the_lower_hollow_meV_per_cell": {"r²SCAN+rVV10": 85.2, "LDA": 104.22}, "barrier_from_the_lower_hollow_meV_per_A2": {"r²SCAN+rVV10": 7.867, "LDA": 10.025}, "largest_shear_stress_out_of_the_lower_hollow_MPa": {"r²SCAN+rVV10": 1920.0, "rev-vdW-DF2": 2156.0, "optB86b-vdW": 2158.0, "LDA": 2500.0}}, "lone_wall_between_opposite_domains": {"model": "These are worked out from each method's sliding curve and the layer's stiffness, by the continuum Frenkel–Kontorova model of two flat sheets that share the strain, and not from a cell with a wall in it. A shear wall runs along the slip, and a tensile one across it. The width is the slip over its steepest gradient.", "layer's_C11_and_C12_N_per_m": {"r²SCAN+rVV10": [90.9, 20.8], "rev-vdW-DF2": [88.5, 19.6], "optB86b-vdW": [89.4, 19.7], "LDA": [96.5, 20.2]}, "shear_wall's_energy_eV_per_nm": {"r²SCAN+rVV10": 1.761, "rev-vdW-DF2": 1.84, "optB86b-vdW": 1.847, "LDA": 2.032}, "shear_wall's_width_nm": {"r²SCAN+rVV10": 1.7, "rev-vdW-DF2": 1.59, "optB86b-vdW": 1.6, "LDA": 1.54}, "tensile_wall's_energy_eV_per_nm": {"r²SCAN+rVV10": 2.836, "rev-vdW-DF2": 2.949, "optB86b-vdW": 2.959, "LDA": 3.231}, "tensile_wall's_width_nm": {"r²SCAN+rVV10": 2.74, "rev-vdW-DF2": 2.55, "optB86b-vdW": 2.56, "LDA": 2.45}}, "r²SCAN+rVV10_along_the_long_diagonal": {"shift_from_the_eclipsed_stacking_A": [0.0, 1.021, 2.042, 2.552, 3.062], "energy_meV_per_cell": [443.18, 258.69, 0.0, 46.51, 85.2], "spacing_A": [3.588, 3.283, 2.917, 2.977, 3.035], "potential's_step_mV": [0.0, -32.0, -134.0, -92.4, 0.0]}, "r²SCAN+rVV10_structure_in_the_first_hollow": {"cell_A": [[3.0624, -1.7681, 0.0], [3.0624, 1.7681, 0.0], [0.0, 0.0, 25.0]], "fractional_positions": {"Te": "0.0000 0.0000 0.3006; 0.0000 0.0000 0.4417; 0.3333 0.3333 0.5584; 0.3333 0.3333 0.6994", "Mo": "0.3333 0.3333 0.3709; 0.6667 0.6667 0.6289"}}, "run_times": ["r²SCAN+rVV10 relaxation in VASP, 7 runs (3 to 6 atoms): 48 to 479 s each on 8 vCPUs (AMD EPYC, Intel Xeon).", "r²SCAN+rVV10 relaxation in VASP, 4 runs (6 atoms): 310 to 586 s each on 16 vCPUs (AMD EPYC).", "r²SCAN+rVV10 single point and bands in VASP (6 atoms): 485 s on 16 vCPUs (AMD EPYC).", "r²SCAN+rVV10 single points in VASP (6 atoms): 492 s on 8 vCPUs (AMD EPYC).", "rev-vdW-DF2 relaxation in VASP, 9 runs (3 to 6 atoms): 41 to 412 s each on 8 vCPUs (AMD EPYC, Intel Xeon).", "rev-vdW-DF2 single point and bands in VASP (6 atoms): 124 s on 8 vCPUs (AMD EPYC).", "rev-vdW-DF2 single point and bands with spin–orbit coupling in VASP (6 atoms): 713 s on 16 vCPUs (AMD EPYC).", "rev-vdW-DF2 single points in VASP (6 atoms): 242 s on 8 vCPUs (AMD EPYC).", "optB86b-vdW relaxation in VASP, 9 runs (3 to 6 atoms): 31 to 558 s each on 8 vCPUs (AMD EPYC).", "optB86b-vdW single point and bands in VASP (6 atoms): 96 s on 8 vCPUs (AMD EPYC).", "optB86b-vdW single points in VASP (6 atoms): 243 s on 8 vCPUs (AMD EPYC).", "LDA relaxation in VASP, 9 runs (3 to 6 atoms): 18 to 523 s each on 8 vCPUs (AMD EPYC, Intel Xeon).", "LDA single point and bands in VASP (6 atoms): 90 s on 8 vCPUs (AMD EPYC).", "LDA single points in VASP (6 atoms): 190 s on 8 vCPUs (AMD EPYC).", "HSE06-D3(BJ) single point in VASP, 3 runs (6 atoms): 782 to 2,048 s each on 32 vCPUs (AMD EPYC).", "r²SCAN+rVV10 single points with spin in VASP (6 atoms): 502 s on 8 vCPUs (AMD EPYC).", "r²SCAN+rVV10 single points of the layers, together and alone, in VASP (6 atoms): 226 s on 8 vCPUs (AMD EPYC)."]}